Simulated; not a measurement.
{"formula": "MgAg2Sb", "space_group": "P4/mmm", "property": "electric field gradients and quadrupole couplings", "method": {"name": "r²SCAN", "program": "dft", "known_error": "In our tests on 74 crystals, 83 quadrupole couplings of various elements lay typically 10% from the measured ones, and within 25% four times in five, though small ones can be far off."}, "notes": ["The gradients are for atoms at rest. Vzz is the tensor's principal value of largest size. A coupling is the size of eQVzz/h, for the isotope's tabulated quadrupole moment Q (Stone, IAEA, INDC(NDS)-0833, 2021).", "Spin–orbit coupling is left out, which can move the gradients at and beside Sb. In our tests it moved some heavy elements' by next to nothing, and Bi's in Bi₂Se₃ by over half."], "caution": "Some of these results are doubtful; see the notes after them.", "values": {"sites": {"Mg": {"Vzz_1e21_V_per_m2": -0.2, "asymmetry": 0.0, "isotope": "25Mg", "quadrupole_coupling_size_MHz": 0.984, "highest_NQR_line_MHz": 0.295}, "Ag": {"Vzz_1e21_V_per_m2": -1.21, "asymmetry": 0.14}, "Sb": {"Vzz_1e21_V_per_m2": 18.0, "asymmetry": 0.0, "Vzz_axis": "along c", "isotope": "121Sb", "quadrupole_coupling_size_MHz": 237, "highest_NQR_line_MHz": 71.1}}}, "structure": {"cell": {"a": 4.236, "c": 4.432}, "sites": [["Mg", "1a", 0, 0, 0], ["Ag", "2e", 0, 0.5, 0.5], ["Sb", "1c", 0.5, 0.5, 0]], "relaxed_in": "r²SCAN", "starting_structure": "a calculated one from the Alexandria database"}, "ground_state": {"method": "r²SCAN", "program": "dft", "energy_above_hull_meV_per_atom": 104, "magnetic_order": "none"}, "notes_on_the_results": {"notes": ["By Löwdin's projections, Sb's p orbital along the axis of Vzz holds 1.33 electrons, and the two across it 1.51 each on average. These counts move charge from anions to cations, so they compare only between sites with like neighbours, and to about 0.03 electron. In our tests an imbalance of under 0.2 electron followed the gradient poorly.", "At Mg and Ag, a coarser mesh of k-points may change the gradient by up to a quarter, or by 0.04 × 10²¹ V/m² where it is small."]}, "run_times": {"this_property": ["r²SCAN single point with electric field gradients (4 atoms, 12,274 k-points): 9 s on 16 vCPUs (AMD EPYC).", "r²SCAN single point with electric field gradients (4 atoms, 4,800 k-points): 36 s on 4 vCPUs (Intel Xeon).", "r²SCAN single point (4 atoms, 2,560 k-points): 34 s on 4 vCPUs (Intel Xeon).", "Together these used 7.1 vCPU-minutes."]}}